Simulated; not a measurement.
{"formula": "Na4Se3S", "space_group": "P3m1", "property": "effective masses", "method": {"name": "r²SCAN without spin–orbit coupling or phonons, as the bare bands' conductivity masses, averaged over each edge's carriers at 300 K", "program": "The DFT code and BoltzTraP2 26.3.1", "known_error": "In our tests against HSE06 with spin–orbit coupling, r²SCAN's mean masses were 8% off for the electrons of 12 semiconductors and 13% off for the holes of nine, which were mostly too light."}, "notes": ["A carrier's mass is the harmonic mean over directions.", "The distance to the next band is the least at one k-point, among the states within 0.1 eV of the edge.", "Spin–orbit coupling splits a degenerate valence top, and can make the holes' density-of-states mass lighter."], "values": {"electron_mass_mₑ": 0.43, "electron_masses_by_direction_mₑ": {"in the ab plane": 0.53, "along c": 0.31}, "electron_density_of_states_mass_mₑ": 0.41, "effective_density_of_conduction_states_at_300_K_per_cm3": 6.6e+18, "conduction_bottom_at": "Γ", "distance_to_the_next_conduction_band_eV": 1.52, "hole_mass_mₑ": 1.9, "hole_masses_by_direction_mₑ": {"in the ab plane": 3.1, "along c": 1.1}, "hole_density_of_states_mass_mₑ": 4.2, "effective_density_of_valence_states_at_300_K_per_cm3": 2.2e+20, "valence_top_at": "Γ", "distance_to_the_next_valence_band_eV": 0.0}, "structure": {"cell": {"a": 4.608, "c": 10.628}, "sites": [["Na", "1a", 0, 0, 0], ["Na", "1a", 0, 0, 0.492], ["Na", "1b", "1/3", "2/3", 0.234], ["Na", "1c", "2/3", "1/3", 0.7467], ["Se", "1b", "1/3", "2/3", 0.6301], ["Se", "1b", "1/3", "2/3", 0.86], ["Se", "1c", "2/3", "1/3", 0.3519], ["S", "1c", "2/3", "1/3", 0.1348]], "relaxed_in": "r²SCAN", "starting_structure": "a calculated one from the Open Quantum Materials Database"}, "ground_state": {"method": "r²SCAN", "program": "dft", "energy_above_hull_meV_per_atom": 6, "magnetic_order": "none"}, "notes_on_the_results": {"notes": ["Two bands meet at the valence top, to within 5 meV.", "The remaining notes are on the crystal's structure and ground state.", "At its size, the gap in r²SCAN is typically 20 to 40% too narrow, by our tests, and can be under half the real one."]}, "run_times": {"this_property": ["r²SCAN single point with band energies, 2 runs (8 atoms, 144 k-points): 17 s (bands at 14 k-points) and 29 s (bands at 43 k-points) on 4 vCPUs (Intel Xeon).", "r²SCAN single point with band energies, 4 runs (8 atoms, 144 k-points): from 10 s (bands at 248 k-points) to 27 s (bands at 320 k-points) on 16 vCPUs, summing to 75 s.", "BoltzTraP2, band interpolation and Boltzmann transport (8 atoms, 5 bands, 494 irreducible k-points): 33 s on 4 vCPUs (AMD EPYC).", "Together these used 25 vCPU-minutes."]}}